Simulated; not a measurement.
{"formula": "MnAu7", "space_group": "Fm-3m", "property": "orbital make-up of the electronic states", "method": {"name": "r²SCAN, with Löwdin's projections of the states", "program": "our DFT code", "known_error": "In our tests on 61 crystals, our DFT code and VASP agreed within 0.05 eV on a centre and 1 point on a share nine times in ten, but another choice of orbitals often changes a share by 10 to 60% of itself, and typically moves a centre by 0.1 eV, or by 0.3 for an early metal's d and 0.7 for a metal's p."}, "notes": ["Our DFT code projects the states on free atoms' orbitals, made orthogonal by Löwdin's method, and our own script averages over energy, so counts and shares are approximate.", "A shell's centre is the mean energy of the middle 80% of its filled states, over all its element's atoms, and its marks are the means around their 10% and 90% points. Its count includes its share of the bonds, so a formally empty shell has one too.", "Energies are from the Fermi level, and states are counted down to −12 eV. A shell may have gaps between its marks, so its centre is a mean and needn't be a level. Weight in a distant band can pull a mark far out, and the centre too.", "Densities of states are of both spins, and are converged to about 5%, except beside narrow peaks and in dips. Those at the Fermi level are averaged over about 0.1 eV, so beside a steep edge they take in its tail.", "These states are calculated without spin–orbit coupling, which would split Au 5d.", "The remaining notes are on the crystal's structure and ground state.", "r²SCAN can give a metal moments that are too large, or that the real one lacks, and can choose the wrong order."], "caution": "Some of these results are doubtful; see the notes after them.", "structure": {"cell": {"a": 8.223}, "sites": [["Mn", "4a", 0, 0, 0], ["Au", "4b", 0.5, 0.5, 0.5], ["Au", "24d", 0, 0.25, 0.25]], "relaxed_in": "r²SCAN", "starting_structure": "a calculated one from the Alexandria database"}, "values": {"filled_shells": {"Mn 3d": {"electrons_per_atom": 5.4, "centre_eV": -3.89, "lower_mark_eV": -5.8, "upper_mark_eV": -2.5}, "Au 5d": {"electrons_per_atom": 9.8, "centre_eV": -4.53, "lower_mark_eV": -6.5, "upper_mark_eV": -2.5}}, "states_at_the_fermi_level_per_eV_per_atom": 0.36, "mean_states_per_eV_per_atom_in_ranges_from_the_fermi_level": {"−1.5 to 0 eV": 0.3, "−0.3 to 0 eV": 0.32, "0 to 0.3 eV": 0.38, "0 to 1.5 eV": 0.41}, "shares_at_the_fermi_level_percent": {"Au 5d": 26, "Mn 3d": 11, "the rest": 64}, "states_at_the_fermi_level_per_eV_per_atom_of_its_element": {"Mn 3d": 0.31, "Au 5d": 0.11}}, "ground_state": {"method": "r²SCAN", "program": "our DFT code", "energy_above_hull_meV_per_atom": 43, "magnetic_order": "antiferromagnetic"}, "repeats": [{"of": "the analysis of the shells", "report": ["Our own script projected VASP's r²SCAN states of our DFT code's structure on free atoms' orbitals, made orthogonal by Löwdin's method, so counts and shares are approximate.", "Filled states per atom, of the shells that this analysis covers, with their centre, and in brackets their mean energies around the 10% and the 90% mark: Mn 3d, 5.4 electrons at −3.89 eV (−5.75 to −2.56); Au 5d, 9.8 electrons at −4.54 eV (−6.53 to −2.53).", "Energies are from the Fermi level, and states are counted down to −12 eV. A shell may have gaps between its marks, and a little weight in a distant band can pull either one far out."]}, {"of": "the analysis of the Fermi level", "report": ["Our own script projected VASP's r²SCAN states of our DFT code's structure on free atoms' orbitals, made orthogonal by Löwdin's method, so counts and shares are approximate.", "States at the Fermi level, per eV and per atom of each element: Mn 3d 0.322 and Au 5d 0.107. So the states there are 11% Mn 3d, 25% Au 5d and 64% in other orbitals.", "All the states, of both spins, per eV and atom: 0.376 at the Fermi level. Below it they average 0.319 over 0.3 eV and 0.296 over 1.5 eV, and above it 0.378 and 0.410.", "Within 1.5 eV of the Fermi level, and averaged over about 0.1 eV, that density is highest (0.67) at +1.00 eV. It is lowest (0.22) at −0.65 eV."]}], "notes_on_the_results": {"notes": ["Within 1.5 eV of the Fermi level the density of states, per eV and atom and averaged over about 0.1 eV, is highest (0.67) at +1.00 eV. Within 1.5 eV of the Fermi level it is lowest (0.22) at −0.65 eV.", "The rest of the states lies in shells that aren't named, such as most elements' outer s, or in no orbital, as between the atoms. At the Fermi level it is so large that the named shells are a poor description. Most metals' empty p shells aren't projected on, so their neighbours' counts and shares take in part of that weight.", "The remaining notes are on the crystal's structure and ground state.", "Another structure of this formula, one from Alexandria in space group I4/mmm, lies 34 meV per atom below the crystal."]}, "run_times": {"this_property": ["Our DFT code, r²SCAN single point with density of states (16 atoms, 180 k-points, 1,152-point k-mesh for the density of states, spin-polarised): 3.0 min on 16 vCPUs (Intel Xeon)."]}}